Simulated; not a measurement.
{"formula": "Ba2LaUO6", "space_group": "I4/m", "property": "lattice thermal conductivity", "of": {"temperature_K": 300}, "method": {"name": "harmonic phonons by finite displacements in r²SCAN+U", "program": "Our DFT code for the forces and phonopy 4.13 for the interpolation, with our own scripts for the force constants and sums", "known_error": "In our tests of r²SCAN, 11 of 136 crystals with a measured structure had an imaginary mode, and in 7 crystals whose lowest mode was at 20i to 73i cm⁻¹, VASP's lay within 9 cm⁻¹ of it."}, "notes": ["Its magnetic state has less symmetry than its space group, as has any distortion that comes with it, which can split modes, and where it makes two kinds of one named point, the softer is listed.", "The vibrations are calculated without spin–orbit coupling, which can shift them with such heavy atoms.", "The remaining notes are on the crystal's structure and ground state.", "The ground state's moments on uranium are the spins alone, without the orbital moments that spin–orbit coupling brings. The real moments on uranium, and their order, may be quite different, or they may vanish.", "In our tests on UO₂, CeO₂ and CeF₃, the gap in r²SCAN+U was about 1 to 3 eV too narrow (against the measured gaps in Chen and Kaltsoyannis, J. Phys. Chem. C 126, 11426, 2022; Lukens et al., Chemical Science, 2023; and Itoh et al., Journal of Luminescence, 2009).", "With spin–orbit coupling a gap in r²SCAN+U is usually too narrow, so it needn't be nearer the real one than the gap without.", "r²SCAN+U can choose the wrong magnetic order, or give one to a crystal that really has none."], "caution": "Some of these results are doubtful; see the notes after them.", "structure": {"cell": {"a": 6.241, "c": 9.056}, "sites": [["Ba", "4d", 0, 0.5, 0.25], ["La", "2a", 0, 0, 0], ["U", "2b", 0, 0, 0.5], ["O", "4e", 0, 0, 0.2619], ["O", "8h", 0.1978, 0.331, 0]], "relaxed_in": "r²SCAN+U (U = 1 eV on uranium)", "starting_structure": "a calculated one from the Alexandria database"}, "values": {"conductivity_W_per_m_K": null}, "ground_state": {"method": "r²SCAN+U", "program": "our DFT code", "energy_above_hull_meV_per_atom": 8, "magnetic_order": "antiferromagnetic", "kind_of_order_is_decided_in_this_method": false}, "notes_on_the_results": {"notes": ["No conductivity was calculated, since the Boltzmann equation needs every phonon to be real.", "There are imaginary modes at 7 of the 8 wavevectors that were calculated. The lowest calculated mode is 89i cm⁻¹ at Γ. It has 86% of its kinetic energy on O and 14% on Ba. O moves furthest. So the crystal would distort at 0 K, unless zero-point motion prevents it. Heat can make such a structure stable, which harmonic phonons can't show.", "The remaining notes are on the crystal's structure and ground state.", "The crystal lies 8 meV per atom above another structure of this formula, one built by analogy with a form of Ba₂PrNbO₆, in space group R-3.", "The magnetic order is undecided, since the lowest states are too close to rank with confidence.", "The gap depends on the order: in r²SCAN+U and on the same k-points, another state, with a net moment of 1.0 μB per formula unit, has a gap that is 0.07 eV narrower."]}, "run_times": {"this_property": ["Our DFT code, r²SCAN+U single point, 153 runs (spin-polarised): from 31 s (20 atoms, 96 k-points) to 9.7 min (40 atoms, 48 k-points) on 16 vCPUs, summing to 7.4 h.", "Our DFT code, PBEsol+U single point, 4 runs (20 atoms, spin-polarised): from 57 s (18 k-points, light settings) to 96 s (32 k-points) on 4 vCPUs (Intel Xeon), summing to 4.7 min.", "Our DFT code, PBEsol+U single point (20 atoms, 108 k-points, spin-polarised): 45 s on 16 vCPUs (Intel Xeon).", "Our DFT code, PBEsol+U search for the lowest filling of the orbitals, 2 runs (20 atoms, 12 k-points, spin-polarised, light settings): 29 s to 1.7 min each on 4 vCPUs (Intel Xeon).", "Our DFT code, PBEsol+U relaxation (20 atoms, 32 k-points, spin-polarised, 6 steps): 5.2 min on 16 vCPUs (Intel Xeon).", "Our DFT code, PBEsol+U single point with band energies, 2 runs (20 atoms, 108 k-points, spin-polarised): 18 s (bands at 29 k-points) and 95 s (bands at 133 k-points) on 16 vCPUs.", "Our DFT code, PBEsol+U DFPT permittivity and Born charges with their ground state (20 atoms, 32 k-points, spin-polarised): 96 s on 16 vCPUs (AMD EPYC).", "phonopy, phonon spectrum and thermal properties from given force constants (10 atoms): 4 s on 4 vCPUs (Intel Xeon).", "phonopy, phonon density of states from given force constants (10 atoms): 3 s on 4 vCPUs (Intel Xeon).", "Together these used 121 vCPU-hours."]}}